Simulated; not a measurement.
{"formula": "NaAg2ScBr6", "space_group": "R3", "property": "band gap", "method": {"name": "HSE06, without phonons or spin–orbit coupling, but for the values that name the coupling", "program": "dft", "known_error": "In our tests on 80 compounds of Cu or Ag, HSE06 missed the measured gap by 0.35 eV on average, and was usually too narrow."}, "notes": ["Coordinates of k are in the reciprocal axes of the conventional cell."], "values": {"band_gap_eV": 3.57, "gap_type": "indirect", "valence_top_at": "zone-boundary point k = (0, 0.5, 1)", "conduction_bottom_at": "zone-boundary point k = (0.5, 0, 0.5)", "least_direct_gap_eV": 3.61, "least_direct_gap_at": "zone-boundary point k = (0, 0.5, 1)", "band_gap_with_spin_orbit_eV": 3.55}, "structure": {"cell": {"a": 7.03, "c": 19.096}, "sites": [["Na", "3a", 0, 0, 0], ["Ag", "3a", 0, 0, 0.1891], ["Ag", "3a", 0, 0, 0.6988], ["Sc", "3a", 0, 0, 0.5056], ["Br", "9b", 0.0292, 0.3457, 0.0943], ["Br", "9b", 0.0299, 0.6651, 0.2557]], "relaxed_in": "r²SCAN+rVV10", "starting_structure": "a calculated one from the Alexandria database"}, "ground_state": {"method": "r²SCAN+rVV10", "program": "dft", "energy_above_hull_meV_per_atom": 30, "band_gap_eV": 2.47, "magnetic_order": "none"}, "notes_on_the_results": {"notes": ["The gap with spin–orbit coupling is HSE06's, less the 0.02 eV that the coupling takes from the gap in r²SCAN on this structure."]}, "run_times": {"this_property": ["HSE06 single point with band energies (10 atoms, 50 k-points, bands at 2 k-points): 57 s on 16 vCPUs (Intel Xeon).", "r²SCAN single point, 2 runs (10 atoms): 10 s (50 k-points) and 24 s (162 k-points) on 4 vCPUs (Intel Xeon).", "r²SCAN single point with band energies, 2 runs (10 atoms, 50 k-points): 15 s (bands at 18 k-points) and 20 s (bands at 42 k-points) on 4 vCPUs.", "r²SCAN+SOC single point with band energies (10 atoms, 50 k-points, with a search for the band edges over many further k-points): 25 s on 16 vCPUs (Intel Xeon).", "Together these used 26 vCPU-minutes.", "Of these, the runs added for a study of the band edges with spin–orbit coupling (methods run: r²SCAN, r²SCAN+SOC) used 11 vCPU-minutes.", "A calculation may also rest on runs that weren't added for it."]}}